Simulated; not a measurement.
{"material": "amorphous SiO₂/largely crystalline HfO₂ with an oxide layer of 75% Sn and 25% Nb", "family": "dipole layers between amorphous silica and largely crystalline hafnia", "design": {"dopant": "Sn", "codopant": "Nb", "share": 25}, "added_cations_1e14_per_cm2": {"Nb": 1.81, "Sn": 5.44}, "method": "Learned potentials made this structure. NEP89 quenched the two films, and PET-MAD relaxed them, and then, with every mass set to 25 u, melted the middle of the stack at 5000 K, held it at 3200 K for 4.5 ps, cooled it to 1400 K in 9 ps and then to 100 K, and relaxed it. r²SCAN at 500 eV (PAW, Γ point, dipole correction) then relaxed it for up to 12 steps, towards 0.12 eV/Å. Atoms tagged 0 stayed where the potentials put them, and those tagged 2 moved as one body. The undoped stacks' and crystalline oxides' values were calculated beforehand in the DFT code, with the same PAW files. A threshold shift is the vacuum step of a blank, which is the same stack with a layer of HfO₂, less this stack's.", "check_against_measurements": "This method missed its check: for six elements, differences between mean shifts were 0.32 V off, where 0.25 was allowed and predicting no change gives 0.44. That supports a large change's direction, and not its size. The other quantities are unchecked. No measured shift was compared for Nb. No measured shift was compared for Sn.", "limits": "There is no silicon channel, gate metal or fixed charge, and the layer was put at the interface by hand. The potentials have no explicit long-range electrostatics. PET-MAD's energies favour large dipoles more than r²SCAN's do, so it probably exaggerates differences between layers. The slab's free faces can set its gap. The melt's height is fixed by an assumed volume for each oxide, which the added thickness mostly repeats.", "note": "This is one small glass. Its step scatters from glass to glass by 0.6 to 1.2 V, depending on the layer, so only the mean of many is a prediction. A state's shares are as the DFT code divides it among the atoms, and another division would give other shares.", "zero_of_the_shifts": "The blank only adds HfO₂ to HfO₂, which should shift nothing, yet its vacuum step lies 0.26 ± 0.05 V from that of the stack with no layer, for an unknown cause. So the zero of these shifts is unsure by about that much, and those from the blank were mostly more negative than the measured ones. This layer's mean shift is negative from the blank and positive from the stack with no layer, so the calculation doesn't show which way it moves a threshold.", "threshold_shift_of_all_cells_V": {"mean": -0.129, "standard_error": 0.076, "cells": 112, "mean_from_the_stack_with_no_layer": 0.129}, "r2SCAN": {"vacuum_step_hafnia_less_silica_eV": -0.663, "slab_gap_eV": 2.484, "highest_filled_state_shares": {"O": 0.95, "Si": 0.0, "Hf": 0.05, "Sn": 0.0, "Nb": 0.0}, "lowest_empty_state_shares": {"O": 0.46, "Si": 0.02, "Hf": 0.04, "Sn": 0.24, "Nb": 0.24}, "threshold_shift_V": -0.428, "largest_force_left_eV_per_angstrom": 0.069, "dopants": {"Nb": {"effective_coordination_number": 5.22, "oxygen_bond_angstrom": 1.973, "share_of_its_oxygens_on_Si": 0.17, "share_of_its_oxygens_on_Hf": 0.67}, "Sn": {"effective_coordination_number": 4.66, "oxygen_bond_angstrom": 1.997, "share_of_its_oxygens_on_Si": 0.12, "share_of_its_oxygens_on_Hf": 0.76}}, "Si_O_Si_bridges": 45, "oxygens_on_one_Si": 6, "O_O_bonds": 0}, "structure_from_the_learned_potentials": {"cell_angstrom": [10.5, 10.5, 30.0], "elements": "O O O Si O O Si Si O O O O O O Si O O Si Si O O O Si O O Si Si Si Si O O O Si Si O O O O O O O O O Si O Si O O O O O O Si Si Si O Si O Si O Si O O Si O Si Si O O O O O O O Hf Hf O O O Hf O O O Hf O Hf Hf O O O O Hf O Hf O O Hf O Hf O Hf O O Hf O Hf O O O O O O Hf O O O O Hf Hf Hf O O O O O Hf O Hf O O O Hf Hf Hf O O Hf O Hf O O O O O Sn O O O O O Sn O Sn O Nb O O Sn Sn O O O O O O Nb O Sn O", "tags": "0101010001001100011110011111000000101000011100110011001110000000111100112121111221111222211111112111122221221222211122112221111212112112212211211111111111111111111111111", "positions_angstrom": [[1.491, 1.993, 8.988], [2.482, 4.059, 10.514], [9.067, 2.102, 5.483], [5.853, 9.689, 11.105], [9.126, 8.83, 7.64], [5.263, 9.102, 17.984], [10.117, 4.784, 8.364], [3.852, 3.66, 6.652], [1.049, 8.034, 7.707], [5.01, 8.582, 10.314], [8.272, 7.332, 5.64], [5.706, 0.946, 8.21], [7.68, 2.05, 9.968], [0.269, 10.201, 8.946], [5.2, 6.271, 7.266], [8.322, 10.027, 5.445], [3.523, 3.583, 8.212], [0.849, 0.786, 9.949], [2.461, 3.916, 12.132], [0.894, 4.195, 12.44], [8.962, 8.696, 12.25], [2.605, 4.09, 5.739], [10.39, 8.672, 8.643], [3.024, 2.387, 12.522], [9.729, 6.152, 12.0], [8.7, 2.055, 11.238], [7.687, 8.531, 13.26], [10.106, 4.653, 11.551], [1.323, 4.971, 6.114], [8.034, 4.657, 5.836], [4.728, 7.453, 6.26], [4.507, 6.543, 8.714], [7.152, 0.854, 8.961], [3.943, 8.838, 6.556], [2.572, 7.851, 10.25], [4.949, 4.838, 6.562], [10.263, 4.706, 9.942], [9.481, 3.463, 7.66], [6.614, 1.457, 5.764], [8.233, 0.871, 7.742], [0.058, 4.29, 5.374], [7.002, 10.134, 10.023], [9.324, 0.876, 19.09], [3.926, 7.914, 9.355], [1.112, 4.947, 7.742], [1.286, 8.006, 6.094], [10.155, 1.432, 10.84], [3.931, 1.975, 10.118], [4.82, 10.1, 6.129], [6.773, 6.34, 7.527], [8.93, 3.573, 11.798], [10.095, 7.854, 9.995], [9.26, 3.594, 6.043], [5.319, 1.043, 6.619], [2.805, 2.903, 9.432], [1.854, 10.394, 10.944], [4.381, 1.884, 11.664], [9.29, 6.03, 7.725], [9.034, 8.709, 6.016], [0.013, 8.662, 5.366], [8.076, 6.075, 6.643], [2.578, 8.879, 5.706], [1.52, 6.485, 5.617], [8.101, 0.973, 6.119], [6.428, 9.017, 12.415], [2.215, 8.878, 11.456], [10.003, 7.686, 11.602], [0.955, 8.143, 12.239], [3.565, 8.89, 8.135], [4.25, 2.17, 6.223], [4.949, 0.387, 11.726], [7.864, 9.415, 14.589], [6.831, 5.364, 23.927], [7.247, 4.056, 20.713], [4.119, 5.601, 24.027], [4.743, 9.126, 20.362], [10.266, 6.308, 18.737], [10.359, 9.001, 20.155], [6.571, 2.585, 18.111], [4.236, 1.698, 24.067], [8.143, 0.25, 24.069], [2.111, 9.288, 15.307], [4.91, 5.62, 17.911], [1.197, 7.88, 19.293], [1.552, 9.668, 17.888], [6.901, 7.292, 23.241], [1.337, 3.557, 22.458], [5.198, 7.314, 24.46], [10.417, 3.482, 24.046], [4.431, 0.595, 19.38], [3.973, 7.532, 15.66], [0.274, 6.198, 16.657], [7.028, 0.364, 17.097], [8.398, 1.892, 17.498], [1.889, 0.811, 20.522], [7.956, 8.64, 18.592], [9.494, 9.072, 23.862], [1.722, 3.469, 20.483], [6.383, 7.303, 18.351], [9.468, 3.481, 19.125], [8.574, 9.835, 20.221], [7.96, 8.05, 24.634], [8.246, 6.174, 22.096], [9.11, 5.101, 23.621], [5.626, 1.948, 22.634], [3.179, 2.215, 19.682], [2.65, 2.108, 22.985], [4.83, 5.388, 22.212], [1.68, 6.82, 20.844], [2.265, 5.014, 23.464], [2.914, 10.49, 24.226], [8.418, 9.005, 22.152], [6.321, 3.87, 22.479], [4.007, 2.59, 17.782], [3.361, 9.545, 21.883], [2.147, 7.06, 17.441], [10.193, 6.761, 24.107], [4.109, 8.928, 23.696], [8.232, 9.06, 16.518], [3.32, 8.849, 17.213], [4.567, 3.649, 24.541], [5.427, 0.009, 24.187], [7.954, 3.288, 23.525], [3.967, 0.279, 16.529], [5.624, 7.381, 20.121], [9.024, 5.227, 20.084], [10.089, 8.21, 16.361], [9.321, 1.793, 23.404], [5.331, 5.347, 15.182], [0.142, 0.344, 24.014], [8.363, 1.088, 21.68], [5.906, 4.186, 19.109], [6.763, 0.108, 22.561], [3.48, 5.666, 16.407], [3.538, 4.867, 12.886], [2.812, 7.342, 23.922], [1.623, 0.212, 22.493], [6.544, 10.209, 20.477], [1.229, 6.819, 22.715], [5.734, 8.762, 22.294], [0.2, 1.871, 21.907], [10.338, 4.954, 21.877], [0.771, 8.788, 22.83], [1.544, 2.026, 18.287], [2.263, 2.711, 16.557], [7.477, 5.641, 18.82], [8.097, 1.275, 12.547], [9.17, 5.454, 15.83], [1.217, 1.51, 15.464], [3.464, 3.784, 15.334], [0.696, 10.251, 16.239], [8.452, 2.635, 15.701], [0.259, 2.053, 19.842], [5.568, 2.198, 14.811], [4.906, 3.857, 13.992], [3.318, 8.747, 12.647], [6.982, 4.224, 13.833], [2.559, 7.775, 14.17], [7.437, 2.284, 14.079], [7.504, 6.967, 13.532], [5.477, 2.925, 12.26], [3.166, 8.495, 19.266], [4.637, 3.403, 20.363], [7.101, 7.33, 16.382], [1.684, 6.221, 14.954], [5.241, 0.852, 17.675], [9.372, 0.291, 16.555], [7.38, 5.808, 15.07], [1.695, 4.603, 16.978]]}, "structure_after_r2SCAN": {"cell_angstrom": [10.5, 10.5, 30.0], "elements": "O O O Si O O Si Si O O O O O O Si O O Si Si O O O Si O O Si Si Si Si O O O Si Si O O O O O O O O O Si O Si O O O O O O Si Si Si O Si O Si O Si O O Si O Si Si O O O O O O O Hf Hf O O O Hf O O O Hf O Hf Hf O O O O Hf O Hf O O Hf O Hf O Hf O O Hf O Hf O O O O O O Hf O O O O Hf Hf Hf O O O O O Hf O Hf O O O Hf Hf Hf O O Hf O Hf O O O O O Sn O O O O O Sn O Sn O Nb O O Sn Sn O O O O O O Nb O Sn O", "tags": "0101010001001100011110011111000000101000011100110011001110000000111100112121111221111222211111112111122221221222211122112221111212112112212211211111111111111111111111111", "positions_angstrom": [[1.491, 1.993, 8.988], [2.462, 4.046, 10.511], [9.067, 2.102, 5.483], [5.853, 9.686, 11.088], [9.126, 8.83, 7.64], [4.986, 9.035, 18.047], [10.117, 4.784, 8.364], [3.852, 3.66, 6.652], [1.049, 8.034, 7.707], [5.024, 8.567, 10.299], [8.272, 7.332, 5.64], [5.706, 0.946, 8.21], [7.651, 2.047, 9.974], [0.253, 10.206, 8.947], [5.2, 6.271, 7.266], [8.322, 10.027, 5.445], [3.523, 3.583, 8.212], [0.822, 0.8, 9.951], [2.382, 3.844, 12.119], [0.817, 4.119, 12.413], [8.946, 8.675, 12.296], [2.605, 4.09, 5.739], [10.39, 8.672, 8.643], [2.925, 2.304, 12.458], [9.718, 6.15, 11.997], [8.662, 2.066, 11.253], [7.644, 8.514, 13.274], [10.051, 4.645, 11.542], [1.323, 4.971, 6.114], [8.034, 4.657, 5.836], [4.728, 7.453, 6.26], [4.507, 6.543, 8.714], [7.152, 0.854, 8.961], [3.943, 8.838, 6.556], [2.574, 7.874, 10.263], [4.949, 4.838, 6.562], [10.244, 4.699, 9.938], [9.481, 3.463, 7.66], [6.614, 1.457, 5.764], [8.233, 0.871, 7.742], [0.058, 4.29, 5.374], [7.011, 10.123, 10.01], [9.016, 0.767, 19.146], [3.923, 7.914, 9.358], [1.112, 4.947, 7.742], [1.286, 8.006, 6.094], [10.122, 1.453, 10.835], [3.923, 1.962, 10.09], [4.82, 10.1, 6.129], [6.773, 6.34, 7.527], [8.849, 3.599, 11.774], [10.074, 7.869, 10.001], [9.26, 3.594, 6.043], [5.319, 1.043, 6.619], [2.799, 2.9, 9.425], [1.82, 10.403, 10.948], [4.325, 1.854, 11.646], [9.29, 6.03, 7.725], [9.034, 8.709, 6.016], [0.013, 8.662, 5.366], [8.076, 6.075, 6.643], [2.578, 8.879, 5.706], [1.52, 6.485, 5.617], [8.101, 0.973, 6.119], [6.416, 9.021, 12.399], [2.199, 8.897, 11.472], [9.979, 7.685, 11.609], [0.933, 8.142, 12.231], [3.565, 8.89, 8.135], [4.25, 2.17, 6.223], [4.92, 0.368, 11.688], [7.78, 9.399, 14.605], [6.477, 5.236, 23.93], [6.927, 3.958, 20.713], [3.765, 5.473, 24.03], [4.433, 8.992, 20.382], [10.003, 6.196, 18.691], [10.073, 8.914, 20.171], [6.284, 2.466, 18.181], [3.881, 1.571, 24.07], [7.789, 0.122, 24.072], [1.88, 9.249, 15.308], [4.645, 5.543, 17.889], [0.896, 7.764, 19.307], [1.308, 9.624, 17.897], [6.546, 7.164, 23.244], [0.983, 3.429, 22.461], [4.843, 7.186, 24.463], [10.063, 3.354, 24.049], [4.104, 0.494, 19.442], [3.779, 7.512, 15.699], [0.065, 6.139, 16.638], [6.795, 0.265, 17.155], [8.132, 1.827, 17.575], [1.573, 0.713, 20.522], [7.691, 8.532, 18.606], [9.139, 8.944, 23.865], [1.395, 3.368, 20.488], [6.127, 7.205, 18.356], [9.152, 3.349, 19.109], [8.264, 9.717, 20.255], [7.605, 7.922, 24.637], [7.892, 6.046, 22.099], [8.755, 4.973, 23.624], [5.272, 1.82, 22.637], [2.879, 2.128, 19.72], [2.295, 1.98, 22.988], [4.475, 5.26, 22.215], [1.344, 6.694, 20.844], [1.911, 4.886, 23.467], [2.56, 10.363, 24.229], [8.064, 8.877, 22.155], [5.967, 3.742, 22.482], [3.755, 2.537, 17.858], [3.012, 9.418, 21.884], [1.902, 6.987, 17.43], [9.838, 6.633, 24.11], [3.754, 8.8, 23.699], [8.029, 9.012, 16.562], [3.052, 8.786, 17.253], [4.212, 3.521, 24.544], [5.073, -0.119, 24.19], [7.6, 3.16, 23.528], [3.749, 0.25, 16.579], [5.362, 7.254, 20.118], [8.709, 5.092, 20.081], [9.872, 8.161, 16.391], [8.966, 1.665, 23.406], [5.15, 5.349, 15.131], [-0.213, 0.216, 24.017], [8.008, 0.96, 21.692], [5.581, 4.091, 19.126], [6.409, -0.02, 22.564], [3.261, 5.613, 16.378], [3.419, 4.787, 12.921], [2.458, 7.214, 23.925], [1.268, 0.084, 22.496], [6.221, 10.086, 20.464], [0.875, 6.691, 22.718], [5.38, 8.635, 22.296], [-0.149, 1.744, 21.901], [9.994, 4.836, 21.87], [0.417, 8.66, 22.833], [1.264, 1.967, 18.27], [2.087, 2.637, 16.574], [7.187, 5.519, 18.795], [8.067, 1.3, 12.57], [8.956, 5.409, 15.823], [1.046, 1.461, 15.45], [3.352, 3.683, 15.369], [0.475, 10.227, 16.246], [8.256, 2.598, 15.785], [-0.02, 1.927, 19.834], [5.456, 2.126, 14.766], [4.782, 3.8, 14.018], [3.264, 8.767, 12.692], [6.857, 4.182, 13.877], [2.429, 7.78, 14.175], [7.344, 2.245, 14.118], [7.442, 6.949, 13.525], [5.372, 2.919, 12.259], [2.872, 8.364, 19.277], [4.348, 3.299, 20.409], [6.861, 7.31, 16.369], [1.532, 6.211, 14.903], [5.006, 0.735, 17.777], [9.163, 0.257, 16.626], [7.192, 5.813, 15.062], [1.486, 4.536, 16.889]]}, "run_times": ["melt and quench of 2 cells with the learned potential PET-MAD, 64 runs (169 atoms): 3,264 to 5,570 s each on 4 vCPUs (AMD EPYC, Intel Xeon).", "r²SCAN relaxation, 126 runs (169 atoms): 157 to 1,310 s each on 16 vCPUs (AMD EPYC, Intel Xeon).", "HSE06 single point, 3 runs (169 atoms): 434 to 859 s each on 16 vCPUs (AMD EPYC, Intel Xeon)."]}